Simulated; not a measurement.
{"formula": "Pb3Bi2S6", "space_group": "Cmcm", "property": "a first look at the mean thermal expansion and, from orthorhombic up, each axis's", "method": {"name": "quasi-harmonic phonons in a learned potential, starting from the crystal as relaxed in r²SCAN+rVV10", "program": "the learned potential PET-OMAD", "settings": {"potential": "PET-OMAD"}, "in_general": "The potential, not DFT, relaxes the crystal, whose phonons are calculated with it pulled and pushed. Grüneisen's relation gives the expansion, at the volume of 0 K. A potential's phonons can change erratically with strain. Which axis expands most is often wrong. The potential gives the forces and stresses. Our own scripts relax the crystal and take its compliance and force constants by finite differences, phonopy interpolates those, and the scripts sum over the modes.", "caveats": ["The real crystal has Pb and Bi mixed almost equally on two sites. This is an ordered model of it, with Bi on the one that it seems to prefer."]}, "caution": "Some of these results are doubtful; see the notes after them.", "structure": {"cell": {"a": 4.088, "b": 13.392, "c": 20.708}, "sites": [["Pb", "4c", 0, 0.1831, 0.25], ["Bi", "8f", 0, 0.084, 0.6332], ["Pb", "8f", 0, 0.3567, 0.5468], ["S", "4a", 0, 0, 0], ["S", "4c", 0, 0.8298, 0.25], ["S", "8f", 0, 0.2736, 0.1051], ["S", "8f", 0, 0.4505, 0.6644]], "relaxed_in": "r²SCAN+rVV10", "starting_structure": "a guess, made by exchanging Pb and Bi on two sites of an entry of the Crystallography Open Database"}, "values": {"mean_linear_thermal_expansion_at_300_K_by_a_learned_potential_in_10⁻⁶/K": null, "mean_linear_thermal_expansion_from_300_to_1000_K_by_a_learned_potential_in_10⁻⁶/K": null, "mean_Grüneisen_parameter_at_300_K_by_a_learned_potential": null, "thermal_pressure_coefficient_at_300_K_by_a_learned_potential_in_MPa/K": null, "Reuss_bulk_modulus_at_300_K_by_a_learned_potential_in_GPa": null, "heat_capacity_at_constant_pressure_at_300_K_by_a_learned_potential_in_J/(K·mol_of_atoms)": null, "thermal_expansion_along_a_at_300_K_by_a_learned_potential_in_10⁻⁶/K": null, "thermal_expansion_along_b_at_300_K_by_a_learned_potential_in_10⁻⁶/K": null, "thermal_expansion_along_c_at_300_K_by_a_learned_potential_in_10⁻⁶/K": null}, "notes_on_the_results": {"notes": ["Thermal expansion, quasi-harmonic to first order, in the learned potential PET-OMAD, which learned PBEsol: not settled, since on a structure that the potential relaxed and DFT didn't, the crystal's phonons, averaged over its pulls and pushes, have an imaginary mode of 31i cm⁻¹ at q = (0.03, 0.94, 0.12), which has 59% of its kinetic energy on Pb. It may be unstable, or turn so under a slight strain, but a potential can also invent such a mode. Here q is in the reciprocal axes of the conventional cell."]}, "run_times": {"this_calculation": ["The learned potential PET-OMAD, relaxation (22 atoms): 14 s on 4 vCPUs (AMD EPYC).", "The learned potential PET-OMAD, relaxation, and quasi-harmonic phonons in supercells (22-atom unit cell): 6.4 min on 4 vCPUs (AMD EPYC).", "Together these used 26 vCPU-minutes."]}}